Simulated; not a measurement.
{"formula": "BaBiO2Br", "space_group": "Cmcm", "property": "band gap", "method": {"name": "HSE06, without phonons or spin–orbit coupling, but for the values that name the coupling", "program": "dft", "known_error": "In our tests on 56 compounds of Tl, Pb or Bi, HSE06 without spin–orbit coupling missed the measured gap by 0.5 eV on average, and was usually too wide."}, "notes": ["HSE06's band edges were sought on its k-mesh, at points where the ground state's bands lie at or near their edges, and where its own levels pointed to a narrower gap. So a place that symmetry doesn't fix is usually taken from those bands, and is only rough.", "The change that spin–orbit coupling makes to the gap is from HSE06 made self-consistent with it.", "In our tests on 16 gaps under 4 eV, HSE06 with the coupling was 0.2 eV narrower than measured on average, and it can be 1 eV narrower in an ionic crystal.", "Coordinates of k are in the reciprocal axes of the conventional cell."], "values": {"band_gap_eV": 4.23, "gap_type": "indirect", "valence_top_at": "zone-boundary point k = (0.5, 0.5, 0)", "conduction_bottom_at": "near k = (0.33, 0, 0)", "least_direct_gap_eV": 4.28, "least_direct_gap_at": "near k = (0.41, 0, 0)", "band_gap_with_spin_orbit_eV": 3.92, "least_direct_gap_with_spin_orbit_eV": 3.98}, "structure": {"cell": {"a": 5.997, "b": 13.485, "c": 5.777}, "sites": [["Ba", "4c", 0, 0.1115, 0.25], ["Bi", "4c", 0, 0.4272, 0.25], ["O", "8e", 0.276, 0, 0], ["Br", "4c", 0, 0.7532, 0.25]], "relaxed_in": "r²SCAN", "starting_structure": "a calculated one from the Materials Project"}, "ground_state": {"method": "r²SCAN", "program": "dft", "energy_above_hull_meV_per_atom": 0, "band_gap_eV": 3.62, "band_gap_with_spin_orbit_eV": 3.29, "magnetic_order": "none"}, "notes_on_the_results": {"notes": ["At their nearest, the two edges' k-points lie 0.29 Å⁻¹ apart."]}, "run_times": {"this_property": ["HSE06 single point with band energies, 2 runs (10 atoms, bands at 4 k-points): 10 s (36 k-points) and 11 s (3×3×3 k-mesh) on 16 vCPUs (AMD EPYC).", "HSE06+SOC single point with band energies (10 atoms, 3×3×3 k-mesh, bands at 4 k-points): 53 s on 16 vCPUs (AMD EPYC).", "Together these used 20 vCPU-minutes."]}}